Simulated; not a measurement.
{"formula": "ZnFe2(AsO4)2(OH)2", "space_group": "P2_1/c", "property": "altermagnetism and spin splitting", "method": {"name": "r²SCAN+U (U = 2.5 eV on Fe)", "program": "dft", "known_error": "Its classing of a given order agreed with a second analysis for all 137 antiferromagnets in our tests, so it is as sure as the calculated order and structure."}, "notes": ["In the calculated order, spins are opposed in all of the Fe–Fe pairs at 3.84 Å and in none at 5.15 Å. The real crystal's pattern can be another.", "The remaining notes are on the crystal's structure and ground state.", "In our tests on oxides, the gap in r²SCAN with a U missed measured ones by 0.5 eV on average, and was about as often too wide as too narrow.", "r²SCAN+U can choose the wrong magnetic order, or give one to a crystal that really has none."], "values": {"is_altermagnet": false, "largest_spin_moment_within_a_sphere_μB": 3.96, "best_other_order_less_best_altermagnet_meV_per_magnetic_atom": -10}, "structure": {"cell": {"a": 6.67, "b": 7.648, "c": 9.798, "beta": 131.22}, "sites": [["Zn", "2a", 0, 0, 0], ["Fe", "4e", 0.4664, 0.1351, 0.738], ["H", "4e", 0.3834, 0.1227, 0.0417], ["As", "4e", 0.1064, 0.6244, 0.8652], ["O", "4e", 0.2062, 0.6158, 0.7453], ["O", "4e", 0.2123, 0.0561, 0.4925], ["O", "4e", 0.2293, 0.1346, 0.7893], ["O", "4e", 0.2236, 0.6911, 0.4917], ["O", "4e", 0.3868, 0.1167, 0.1431]], "relaxed_in": "r²SCAN+U (U = 2.5 eV on Fe)", "starting_structure": "a measured one from the Crystallography Open Database"}, "ground_state": {"method": "r²SCAN+U", "program": "dft", "energy_above_hull_meV_per_atom": 0, "magnetic_order": "antiferromagnetic"}, "notes_on_the_results": {"notes": ["It isn't an altermagnet, since a translation takes one spin's atoms to the other's, which makes the two spins' bands the same at every k-point. Of the orders that were searched, the best altermagnet lies 10 meV per Fe higher. That compares the best order of each sort on the structure and k-points of the search's rougher runs, and so leaves out what each gains by relaxing."]}}